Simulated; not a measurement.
{"formula": "InSn2VCl8", "space_group": "P-1", "property": "magnetic ground state among collinear orders", "method": {"name": "r²SCAN+U+rVV10 (U = 1 eV on V)", "program": "dft", "known_error": "On oxides and halides with a U in our tests, it told rightly whether a magnet has a net moment or is an antiferromagnet in 158 of 184, missed measured ordered moments by 0.3 μB on average, and gave an order to 10 of 11 that really have none. Its competing phases and elements may have used any of our builds. Put on one zero, their energies agreed within 0.13 meV per atom in nine of ten, but about one magnetic run in fifty ended in another state."}, "notes": ["The moments are spins alone, and a site's is that within a sphere whose radius is about 0.4 of its atom's shortest bond.", "The values with spin–orbit coupling rest on a further run, with no atom moved and the spins started along c. All the others leave it out.", "In our tests on five chlorides and bromides, the gap in r²SCAN with a U was up to 1.5 eV too narrow."], "caution": "Some of these results are doubtful; see the notes after them.", "values": {"magnetic_order": "ferromagnetic", "kind_of_order_is_decided_in_this_method": false, "net_moment_μB_per_formula_unit": 2.0, "magnetisation_T": 0.073, "site_moments_μB": {"V": 1.75}, "with_spin_orbit": {"sizes_of_spin_moments_μB": {"V": 1.75}, "net_spin_moment_μB_per_formula_unit": 2.0}, "without_it_on_the_same_k_points": {"sizes_of_spin_moments_μB": {"V": 1.75}, "net_spin_moment_μB_per_formula_unit": 2.0}, "list_of_orders": [{"order": "spins opposed in all of the V–V pairs at 6.35 Å, all at 6.50 Å and none at 8.20 Å", "energy_meV_per_magnetic_atom": 0.0}, {"order": "parallel spins", "energy_meV_per_magnetic_atom": 0}, {"order": "spins opposed in none of the V–V pairs at 6.35 Å, all at 6.50 Å and none at 8.20 Å", "energy_meV_per_magnetic_atom": 0.0}, {"order": "spins opposed in all of the V–V pairs at 6.35 Å, all at 6.50 Å and all at 8.20 Å", "energy_meV_per_magnetic_atom": 0.2}]}, "structure": {"cell": {"a": 6.35, "b": 6.502, "c": 8.199, "alpha": 88.88, "beta": 71.71, "gamma": 96.58}, "sites": [["In", "1a", 0, 0, 0], ["Sn", "2i", 0.3661, 0.4513, 0.2694], ["V", "1b", 0, 0, 0.5], ["Cl", "2i", 0.1, 0.7044, 0.6148], ["Cl", "2i", 0.2115, 0.2109, 0.6365], ["Cl", "2i", 0.2508, 0.5595, 0.0048], ["Cl", "2i", 0.3324, 0.042, 0.2377]], "relaxed_in": "r²SCAN+U+rVV10 (U = 1 eV on V)", "starting_structure": "a calculated one from the Alexandria database"}, "ground_state": {"method": "r²SCAN+U+rVV10", "program": "dft", "energy_above_hull_meV_per_atom": 86}, "notes_on_the_results": {"notes": ["By their coarse meshes of k-points, the list's energies can be several meV off.", "The lowest orders that were compared lie within 1 meV per magnetic atom of each other, so in this method the crystal would order only below about 10 K, if at all, unless other pairs of spins couple more strongly.", "The crystal's relaxation moved far from the starting structure.", "The magnetic order is undecided, since the lowest states are too close to rank with confidence. One of them has opposed spins and no net moment, and the values are for another.", "This is the lowest state found from 13 collinear starts. The list's distances and energies, per V, are from rougher runs with fewer k-points, on the structure relaxed from parallel spins. With the full k-points, and relaxed only where that promised a gain, the best other state lies within 0.1 meV per V of it. The gap depends on the order: in r²SCAN+U+rVV10 and on the same k-points, another state, with opposed spins and no net moment, has a gap that is 0.10 eV wider. The list leaves out further states, from +0.2 up.", "The electrons with a U may settle in several states, and this is the lowest that a search found in this cell."]}}